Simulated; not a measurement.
{"property": "capture of carriers at a defect's level", "host": "crystalline InGaZnO₄, with Ga and Zn ordered in rows", "formula": "InGaZnO4", "space_group": "P2/m", "defect": "N on a site of O next to a vacancy of Ga", "symbol": "N_O–v_Ga", "level": "(+3/+2)", "method": "Every value is calculated by DFT, and not measured, in our plane-wave PAW DFT code. Each is under its method's name: the screened hybrid HSE06; DD-r²SCAN, which is r²SCAN with a share of 1/ε∞ = 0.247 of unscreened exact exchange; the middle-range hybrid HISS; or plain r²SCAN, whose gap is too narrow. The cell has 168 sites, on r²SCAN's lattice, with one mean-value k-point and smooth cutoffs centred on 510 eV (HSE06 and HISS) and 540 eV (DD-r²SCAN and r²SCAN). Each charge's start came from a search of many sites, shapes and spins in r²SCAN and HSE06, on an earlier build. HSE06 relaxed those starts. To find two states that a downhill path joins, one charge's structure is then given the other charge and relaxed. Each method relaxed both states at those spins, and followed each along the line through the minima, with closed shells kept unpolarised. Lower electronic states were searched for at both minima's structures, and not at the other points. The points take a looser SCF tolerance than the default, which moved a test's energy by under 0.2 meV. Where the carrier leaves its orbital on the defect, the difference of the two curves is extended as a straight line. Levels have Kumagai and Oba's correction (Phys. Rev. B 89, 195205), and count from that method's own band edges. The ions beyond the cell are added, as a second vibration that a point charge displaces, to the relaxation energies, Huang–Rhys factors, light, barriers and cross-sections. Cross-sections follow Alkauskas, Yan and Van de Walle (Phys. Rev. B 90, 075202), on each method's anharmonic curves. All take HSE06's electron–phonon coupling with the bands within 26 meV of the edge, uncorrected for the cell's charge, and a point charge's Sommerfeld factor at HSE06's harmonic mean mass. That analysis is by our own code. There is no spin–orbit coupling, dispersion term, vibrational entropy or narrowing of the gap by vibrations.", "lab_check": {"result": "This kind missed most of the marks that were set before it was compared with measurements. Only its levels passed. The figures are HSE06's, mostly for Si, Ge and GaN, and no gate oxide or silicon nitride was checked.", "levels": "Passed in HSE06 and DD-r²SCAN, and missed in the other two. 55 of 57 were found, and missed by 0.13 eV on average (10% of the gap), and by up to 0.67. DD-r²SCAN's missed by 0.13, HISS's by 0.18 and r²SCAN's by 0.28. Differences within a host missed by 0.14 eV, which is 90% of their mean size, though those over 0.2 eV had the right sign in 93% of pairs. The only three in oxides (Ga₂O₃ and ZnO) were all about 0.4 eV too shallow (34 to 71% of their depth). HSE06's gaps of GaN and AlN are 8% too narrow, and the other hybrids' 5 to 16% too wide. Oxides' gaps may be further off.", "relaxation_energies": "Missed. 20 were too large by 0.17 eV on average (53% of the measured mean), as an offset and not a factor, and the other hybrids' were larger still. In GaN about 0.07 eV of that comes from how the measured ones are defined. Changes within a host were good to 28%, and those over 0.1 eV had the right sign in 96% of pairs. Ten phonon energies were 37% too low, largely as they leave out the ions beyond the cell.", "light": "Missed. All 16 energies were too low, by 0.45 eV on average (17%; DD-r²SCAN's missed by 12% and HISS's by 11%) and by up to 1.3 in ZnO, though changes over 0.2 eV within a host all had the right sign. Ten widths in GaN were within 11% on average, but their order was unreliable.", "cross_sections": "Missed badly. 30 of 44 got a value. The 16 that release under three times their relaxation energy were off by a median factor of 10, and by up to 10⁵. The other 14 were off by a median factor of about 6,000, and by up to 10¹⁰ or more, nearly all too low, as were all 7 at attractive centres.", "barriers": "Missed. The cross-sections' own had a value for only 11, which missed by 0.02 eV on average, or as much as their size. Of the 16 classical barriers on the curves, 8 were under 0.1 eV, and the rest were 0.12 to 2.3 eV. So a high barrier or a small cross-section here doesn't show that the real capture is slow."}, "known_error": "A random sample, of 69 levels of 25 defects, was repeated in HSE06 in a cell about twice as large, at one k-point. In gaps over 2 eV the levels moved by 0.3% of the gap on average, the relaxation energies by 1.5% of their mean and the barriers by 5% of theirs. In narrower gaps those were 1.3%, 7% and 27%, the last mostly in a few cases. Cross-sections typically moved under twofold, but at worst by over 10⁵ (in Ge). By the later, fuller set of those repeats, about one in nine distances between the minima, and one in seven Huang–Rhys factors, moved by 10% or more. Searching 26 crossings in all coordinates changed their barriers by about 20% of their mean, and lowered 5 by over 0.1 eV. In a small cell, VASP's HSE06 repeated 172 sums of the two relaxation energies to 0.3% of their mean in the wider gaps, and to 0.5% in the narrower. In one more it ended in another electronic state, and was 55% higher. A barrier that rests on an extended curve is rough. Searching 61 defects again, with three times the random moves, found a lower state at 7 of their 183 stable charges (4%).", "definitions": "Q is the mass-weighted distance along the straight line from the higher charge's minimum (x = 0) to the lower's (x = 1). A charge's relaxation energy is its energy at the other's structure above its own minimum. Its phonon energy is from the cell's curvature along Q about that minimum, and its Huang–Rhys factor counts the phonons in its relaxation. A barrier on the curves is the least classical energy at which the two states meet, with the carrier at its band's edge. Tunnelling or a crossing off the line can make a real activation energy far lower, and a repulsive centre's field adds to it. Marcus's is (released − λ)²/4λ, for the mean relaxation energy λ, where the two are within twofold. A capture is inverted if it releases more than the final charge's relaxation energy. Light's energies are vertical ones, between the level and that band's edge. They're given where they lie in the gap and both charges keep the carrier on the defect, and don't show that it glows. A width is at half height, for a Gaussian. It takes one vibration along the line for all those in the cell, and so is narrower than they would give wherever soft and stiff ones both take part. A cross-section is for direct capture by many phonons alone, into one final structure, and is the coefficient over √(3kT/m), with the density-of-states mass. It leaves out capture through excited or hydrogen-like states, other vibrations, Auger capture and light, so a real one can be far larger. The carrier is taken to be in its band, though many oxides trap holes by themselves. A host's atom between the sites, with an empty site beside it, has sometimes just swung aside by about 1 Å, with its bonds whole. A small v is a vacancy.", "notes_with_values_in_HSE06_unless_they_name_another_method": ["Some of these results are doubtful; see the notes after them."], "band_gap_eV": {"HSE06": 3.02, "DD-r²SCAN": 4.08, "HISS": 4.04, "r²SCAN": 1.79}, "level_above_valence_band_eV": {"HSE06": 0.36, "DD-r²SCAN": 1.03, "HISS": 0.94, "r²SCAN": -0.33}, "distance_between_the_minima_u½Å": {"HSE06": 3.51, "DD-r²SCAN": 3.79, "HISS": 3.93, "r²SCAN": 1.53}, "longest_move_of_an_atom_Å": {"HSE06": 0.25, "DD-r²SCAN": 0.27, "HISS": 0.29, "r²SCAN": 0.1}, "part_of_each_relaxation_energy_from_ions_beyond_the_cell_eV": 0.26, "states": [{"charge": 3, "net_spin_μB": 1, "structure_in_HSE06": "One O lies between the sites, with 1 N at 1.21 Å, 2 O at 2.11 to 2.71 Å, 1 Zn at 2.58 Å and 1 In at 2.72 Å. One N lies between the sites, with 2 O at 1.21 to 1.28 Å. A 4-fold site of O is empty, 1.55 Å from the O and 1.31 Å from the N. A 5-fold site of Ga is empty, 1.23 Å from the O and 1.13 Å from the N. A 4-fold site of O is empty, 1.51 Å from the O and 2.55 Å from the N. Those two atoms are 1.21 Å apart.", "relaxation_is_a_rough_one_from_an_extended_curve_in": "r²SCAN", "relaxation_energy_eV": {"HSE06": 0.84, "DD-r²SCAN": 1.05, "HISS": 1.18, "r²SCAN": 0.47}, "phonon_energy_meV": {"HSE06": 22, "DD-r²SCAN": 23, "HISS": 24, "r²SCAN": 28}, "Huang_Rhys_factor": {"HSE06": 30.0, "DD-r²SCAN": 38.0, "HISS": 42.0, "r²SCAN": 11.0}}, {"charge": 2, "net_spin_μB": 0, "structure_in_HSE06": "One O lies between the sites, with 1 N at 1.21 Å, 2 O at 2.11 to 2.70 Å, 1 Zn at 2.60 Å and 1 In at 2.70 Å. One N lies between the sites, with 2 O at 1.21 to 1.29 Å. A 4-fold site of O is empty, 1.54 Å from the O and 1.31 Å from the N. A 5-fold site of Ga is empty, 1.23 Å from the O and 1.13 Å from the N. A 4-fold site of O is empty, 1.51 Å from the O and 2.55 Å from the N. Those two atoms are 1.21 Å apart.", "relaxation_energy_eV": {"HSE06": 1.19, "DD-r²SCAN": 1.33, "HISS": 1.42, "r²SCAN": 0.53}, "phonon_energy_meV": {"HSE06": 28, "DD-r²SCAN": 29, "HISS": 29, "r²SCAN": 31}, "Huang_Rhys_factor": {"HSE06": 36.0, "DD-r²SCAN": 41.0, "HISS": 43.0, "r²SCAN": 12.0}}], "electron_capture": {"reaction": "N_O–v_Ga(+3) + e⁻ → N_O–v_Ga(+2)", "centre": "attractive", "energy_released_eV": {"HSE06": 2.66, "DD-r²SCAN": 3.05, "HISS": 3.11, "r²SCAN": 2.12}, "Marcus's_barrier_eV": {"HSE06": 0.67, "DD-r²SCAN": 0.73, "HISS": 0.63, "r²SCAN": 1.31}, "emitted_light_eV": {"HSE06": 1.48, "DD-r²SCAN": 1.72, "HISS": 1.69, "r²SCAN": 1.59}, "its_width_at_0_K_eV": {"HSE06": 0.47, "DD-r²SCAN": 0.48, "HISS": 0.49, "r²SCAN": 0.39}, "doubts_on_the_cross_section": "With the coupling at N_O–v_Ga(+3) instead, HSE06 gives 1.3e-21 cm². An attractive centre often captures much faster through its hydrogen-like states.", "direct_multiphonon_cross_section_at_300_K_cm²": {"HSE06": 6.6e-20, "DD-r²SCAN": 1.2e-21, "HISS": 3.4e-21}, "its_range_among_the_hybrids_in_decades": 1.7, "in_HSE06": {"coupling_eV_per_u½Å": 0.0079, "coupling_taken_at": "N_O–v_Ga(+2)", "Sommerfeld_factor_at_300_K": 21.0, "coefficient_at_300_K_cm³_per_s": 1.5e-12, "cross_section_cm²": {"150 K": 3.4e-21, "450 K": 7e-19}, "its_activation_energy_near_300_K_eV": 0.14}}, "hole_capture": {"reaction": "N_O–v_Ga(+2) + h⁺ → N_O–v_Ga(+3)", "centre": "repulsive", "energy_released_eV": {"HSE06": 0.36, "DD-r²SCAN": 1.03, "HISS": 0.94, "r²SCAN": -0.33}, "barrier_on_the_curves_eV": {"DD-r²SCAN": 0.0, "HISS": 0.02}, "Marcus's_barrier_eV": {"HSE06": 0.11, "DD-r²SCAN": 0.01, "HISS": 0.03, "r²SCAN": 0.34}, "absorbed_light_that_frees_the_carrier_eV": {"HSE06": 1.54, "DD-r²SCAN": 2.36, "HISS": 2.36, "r²SCAN": 0.2}, "doubts_on_the_cross_section": "A point charge overstates the repulsion of so heavy or weakly screened a carrier.", "direct_multiphonon_cross_section_at_300_K_cm²": {"HSE06": 3.8e-22, "DD-r²SCAN": 2e-20, "HISS": 9.5e-21}, "its_range_among_the_hybrids_in_decades": 1.7, "in_HSE06": {"coupling_eV_per_u½Å": 0.015, "coupling_taken_at": "N_O–v_Ga(+3)", "Sommerfeld_factor_at_300_K": 1.3e-06, "coefficient_at_300_K_cm³_per_s": 3.1e-15, "cross_section_cm²": {"150 K": 1.2e-24, "450 K": 5.8e-21}, "its_activation_energy_near_300_K_eV": 0.19}}, "agreement_between_methods": {"the_level_lies": {"in the gap's lower half": "HSE06, DD-r²SCAN and HISS", "outside the gap": "r²SCAN"}, "the_lower_barrier_on_the_curves_is": {"the hole's": "HSE06, DD-r²SCAN, HISS and r²SCAN"}, "the_electron's_capture_is": {"inverted": "HSE06, DD-r²SCAN, HISS and r²SCAN"}, "the_hole's_capture_is": {"not inverted": "HSE06, DD-r²SCAN, HISS and r²SCAN"}, "range_of_λ_among_the_hybrids_as_percent_of_its_mean": 25}, "atoms_in_HSE06": {"orbital_that_takes_the_carrier": "By Löwdin's projections at x = 0.5 and one k-point, which can make like atoms differ, it has 66% on O3 (mostly p) and 8% on O8 (mostly p), and 3% on the half of the atoms that is furthest from the defect.", "bonds_and_near_distances_that_change_most_Å_from_+3_to_+2": ["Zn3–O3 2.491 → 2.069", "Zn3–O9 1.970 → 2.142", "Ga2–O8 2.142 → 2.261", "Zn4–O3 1.979 → 1.891", "O3–Ga2 1.880 → 1.799", "Ga3–O10 2.185 → 2.246", "O4–O3 2.995 → 2.953"], "columns": "atom | place at x = 0, in Å from the defect's middle | move to x = 1, in Å | moments at x = 0 and 1, in μB | Bader charges likewise", "nearest_atoms": ["O1 | 0.22 0.39 0.10 | 0.00 -0.01 0.00 | 0.00 0.00 | -0.60 -0.61", "N1 | -0.91 -0.02 0.21 | 0.00 -0.01 0.00 | 0.00 0.00 | 0.55 0.55", "O2 | -1.76 0.47 -0.62 | 0.00 -0.01 0.00 | 0.00 0.00 | -0.75 -0.75", "O3 | -0.25 -2.53 -0.76 | -0.03 0.00 -0.17 | 0.79 0.00 | -0.79 -1.30", "Zn1 | 1.34 2.62 -0.56 | 0.01 0.00 -0.01 | 0.00 0.00 | 1.36 1.35", "Zn2 | 3.18 -0.55 -0.57 | 0.00 -0.02 -0.01 | 0.00 0.00 | 1.34 1.34", "O4 | -0.24 -0.42 -2.88 | 0.00 0.06 -0.05 | 0.01 0.00 | -1.29 -1.31", "Ga1 | 1.27 0.47 -3.28 | 0.02 0.01 -0.01 | 0.00 0.00 | 1.95 1.95", "In1 | 1.48 0.62 2.50 | -0.01 -0.01 -0.02 | 0.00 0.00 | 1.97 1.96", "In2 | -2.12 0.57 2.60 | 0.00 -0.01 0.00 | 0.00 0.00 | 1.95 1.95", "O5 | 2.81 -0.43 -2.66 | 0.02 0.01 -0.01 | 0.00 0.00 | -1.32 -1.33", "In3 | -0.33 -2.51 2.63 | 0.00 0.00 -0.07 | 0.00 0.00 | 1.95 1.95", "O6 | 1.26 2.27 -2.69 | 0.01 0.02 0.01 | 0.00 0.00 | -1.32 -1.33", "O7 | 1.25 -1.33 3.29 | -0.01 0.00 -0.01 | 0.00 0.00 | -1.28 -1.29", "Zn3 | -0.35 -2.32 -3.24 | 0.02 0.00 0.25 | 0.02 0.00 | 1.36 1.38", "Ga2 | 1.41 -3.40 -0.59 | -0.11 0.06 -0.03 | 0.01 0.00 | 2.00 1.98", "Zn4 | -2.02 -3.39 -0.54 | 0.08 0.04 0.00 | 0.02 0.00 | 1.37 1.35", "O8 | 1.31 -3.26 -2.73 | 0.09 -0.04 -0.15 | 0.05 0.00 | -1.30 -1.34", "O9 | -0.37 -2.36 -5.20 | 0.00 0.01 0.08 | 0.00 0.00 | -1.30 -1.29", "Ga3 | 3.06 5.34 -0.64 | 0.00 0.01 0.04 | 0.00 0.00 | 1.99 1.99", "O10 | 3.06 5.31 -2.82 | 0.00 0.00 -0.02 | 0.00 0.00 | -1.33 -1.33"]}, "curves_in_HSE06": {"columns": "x | Q in u½Å | the cell's energy in eV above its own minimum, of N_O–v_Ga(+3) | of N_O–v_Ga(+2). Brackets mark a point that the curve leaves out, as one charge's electrons are changing their state there or before it, and a dash one that wasn't obtained.", "points": ["-1.72 | -6.04 | 2.621 | 5.916", "-1.30 | -4.55 | 1.417 | 4.285", "-0.88 | -3.07 | 0.618 | 2.938", "-0.45 | -1.60 | 0.158 | 1.839", "0.00 | 0.00 | 0.000 | 0.925", "0.25 | 0.88 | 0.043 | 0.544", "0.50 | 1.75 | 0.165 | 0.255", "0.75 | 2.63 | 0.349 | 0.068", "1.00 | 3.51 | 0.578 | 0.000", "1.37 | 4.79 | (1.000) | 0.178", "1.65 | 5.80 | (1.536) | 0.648", "1.92 | 6.73 | – | 1.460", "2.16 | 7.57 | – | 2.675"]}, "host_crystal": {"primitive_cell_Å": ["6.6346 0.0248 0.0275", "-1.6479 2.8543 0.0000", "1.6985 0.9806 8.6074"], "supercell_matrix": [[-2, -3, 1], [0, 3, -1], [-1, -3, -1]], "nearest_image_Å": 13.2, "means_over_directions_in_r²SCAN": {"optical_permittivity": 4.05, "static_permittivity": 11.9, "mean_longitudinal_optical_phonon_meV": 70}, "masses_of_one_band_and_valley_in_HSE06": {"electron": {"density_of_states": 0.25, "harmonic_mean": 0.25}, "hole": {"density_of_states": 2.1, "harmonic_mean": 1.7}}}, "notes_on_the_results": {"notes_with_values_in_HSE06_unless_they_name_another_method": ["This N_O–v_Ga(+3) lies 0.09 eV above the lowest that was found at that charge, and so is metastable. The level between the two charges' lowest states is at 0.45 eV from the valence band's edge.", "In N_O–v_Ga(+3), N has left its site.", "N_O–v_Ga(+3) is never the lowest charge (a negative U), by at least 0.68 eV: +4 and +2 are equal at 1.13 eV from the valence band's edge.", "In N_O–v_Ga(+2), N has left its site.", "In r²SCAN an atom ended over 0.25 Å from its start, so the values are for another structure than HSE06's.", "In r²SCAN the level lies outside the gap, so one of the two charges would give up its carrier to a band."]}, "run_times": ["HSE06 relaxation and search for lower electronic states in our DFT code, 4 runs (167 atoms): 29 to 51 s each on one H100.", "HSE06 in our DFT code: both charges' relaxations, the points of both curves, and the searches for lower electronic states (167 atoms): 236 s on one H100.", "HSE06 relaxation of the perfect supercell, and band edges in the primitive cell, in our DFT code (168 atoms): 20 s on one H200.", "HSE06 electron–phonon couplings with the band edges in our DFT code (167 atoms): 169 s on one H100.", "DD-r²SCAN in our DFT code: both charges' relaxations, the points of both curves, and the searches for lower electronic states (167 atoms): 321 s on one H100.", "DD-r²SCAN relaxation of the perfect supercell, and band edges in the primitive cell, in our DFT code (168 atoms): 27 s on one H200.", "HISS in our DFT code: both charges' relaxations, the points of both curves, and the searches for lower electronic states (167 atoms): 351 s on one H100.", "HISS relaxation of the perfect supercell, and band edges in the primitive cell, in our DFT code (168 atoms): 41 s on one H200.", "r²SCAN in our DFT code: both charges' relaxations, the points of both curves, and the searches for lower electronic states (167 atoms): 1,111 s on 32 vCPUs (Intel Xeon 6975P-C).", "r²SCAN relaxation of the perfect supercell, and band edges in the primitive cell, in our DFT code (168 atoms): 18 s on 32 vCPUs (AMD EPYC)."]}